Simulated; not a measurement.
{"formula": "K2LiMnP2", "space_group": "Ibam", "property": "relaxed structure and formation energy", "method": {"name": "r²SCAN", "program": "dft", "known_error": "On magnetic metals in our tests, it missed measured formation enthalpies by 0.08 eV per atom and volumes by 2% on average. Its competing phases and elements may have used any of our builds. Put on one zero, their energies agreed within 0.13 meV per atom in nine of ten, but about one magnetic run in fifty ended in another state."}, "notes": ["The hull is built from a list of measured and predicted phases of these elements, in the same method. Most of those were relaxed by a learned potential and then loosely by DFT, which in a few left the potential's cell as it was.", "In our tests the cohesive energies of 22 transition metals missed by 0.4 eV per atom on average, and a compound carries its elements' errors in proportion.", "The states at the Fermi level are averaged over about 0.1 eV.", "Our list of phases has no other structure of this formula, so none was compared.", "r²SCAN can give a metal moments that are too large, or that the real one lacks, and can choose the wrong order."], "caution": "Some of these results are doubtful; see the notes after them.", "structure": {"cell": {"a": 6.237, "b": 14.422, "c": 6.19}, "sites": [["K", "8j", 0.2279, 0.1739, 0], ["Li", "4a", 0, 0, 0.25], ["Mn", "4b", 0.5, 0, 0.25], ["P", "8j", 0.2244, 0.4148, 0]], "relaxed_in": "r²SCAN", "before_relaxation": {"source": "a calculated one, made by putting other elements into a structure from the Materials Project or the Crystallography Open Database and relaxing it with the learned potential PET-OMat", "space_group": "Ibam", "cell": {"a": 6.214, "b": 14.375, "c": 6.233}, "sites": [["K", "8j", 0.2254, 0.1739, 0], ["Li", "4a", 0, 0, 0.25], ["Mn", "4b", 0.5, 0, 0.25], ["P", "8j", 0.2184, 0.4185, 0]]}}, "values": {"formation_energy_eV_per_atom": -0.643, "energy_above_hull_meV_per_atom": 24, "cohesive_energy_eV_per_atom": 2.86, "band_gap_eV": 0.0, "states_at_fermi_level_per_eV_per_atom": 0.25, "unenhanced_sommerfeld_coefficient_mJ_per_K2_per_mol_of_atoms": 0.58, "density_g_per_cm3": 2.41, "volume_Å3_per_atom": 23.2, "magnetic_order": "ferromagnetic", "kind_of_order_is_decided_in_this_method": false, "net_moment_μB_per_formula_unit": 4.0, "dimensions_of_bonding": 3, "is_polar": false, "nearest_neighbours_Å": {"Mn–P": 2.42, "Li–P": 2.62, "K–Li": 3.27}, "neighbours": {"K": "2 Li at 3.27 Å, 6 P at 3.35 to 3.75 Å, 2 Mn at 3.40 Å and 4 K at 3.81 Å", "Li": "4 P at 2.62 Å, 2 Li at 3.10 Å, 2 Mn at 3.12 Å and 4 K at 3.27 Å [LiP₄ tetrahedron, angles 98 to 124°]", "Mn": "4 P at 2.42 Å, 2 Mn at 3.10 Å, 2 Li at 3.12 Å and 4 K at 3.40 Å [MnP₄ tetrahedron, angles 101 to 119°]", "P": "2 Mn at 2.42 Å, 2 Li at 2.62 Å and 5 K at 3.35 to 3.48 Å"}, "lowest_mixture_of_other_formulas": [{"formula": "KMnP", "space_group": "P4/nmm", "share_of_atoms": 0.5, "formation_energy_eV_per_atom": -0.698, "structure_is_from": "the Materials Project"}, {"formula": "K5P4", "space_group": "C2/m", "share_of_atoms": 0.214, "formation_energy_eV_per_atom": -0.54, "structure_is_by_analogy": true}, {"formula": "KLi2P", "space_group": "Pmmn", "share_of_atoms": 0.191, "formation_energy_eV_per_atom": -0.665, "structure_is_by_analogy": true}, {"formula": "Li3P", "space_group": "P6_3/mmc", "share_of_atoms": 0.095, "formation_energy_eV_per_atom": -0.799, "structure_is_from": "the Materials Project"}], "energy_above_that_mixture_meV_per_atom": 24}, "notes_on_the_results": {"notes": ["DFT reaches this structure both by itself and after a learned potential has taken the relaxation's first steps. No distortion of lower symmetry was looked for, except any that an order of spins or orbitals brings, so the crystal may be unstable against one.", "Through its 4 P, Li shares edges with 2 Li and 2 Mn, and corners with 4 Mn. Through its 4 P, Mn shares edges with 2 Li and 2 Mn, and corners with 4 Li. That count leaves out K.", "The formation energy is relative to bcc K, bcc Li, antiferromagnetic δ-Mn (lower in r²SCAN than its usual form) and black P (measured enthalpies usually start from red P or else from white P, which lies higher).", "The magnetic order is undecided, since the lowest states are too close to rank with confidence.", "It has no gap, as the valence and conduction bands overlap, by at least 0.67 eV."]}, "run_times": {"relaxation_and_ground_state": ["r²SCAN single point, 2 runs (12 atoms, 32 k-points, spin-polarised): 20 to 25 s each on 4 vCPUs (Intel Xeon).", "r²SCAN single point, 17 runs (spin-polarised): from 7 s (12 atoms, 192 k-points, light settings) to 81 s (24 atoms, 192 k-points) on 16 vCPUs, summing to 7.8 min.", "r²SCAN relaxation, 5 runs (spin-polarised): from 12 s (12 atoms, 72 k-points, 4 steps) to 39 s (24 atoms, 192 k-points, 4 steps) on 16 vCPUs (Intel Xeon), summing to 2.0 min.", "r²SCAN single point with band energies, 4 runs (12 atoms, 384 k-points, spin-polarised): from 15 s (bands at 28 k-points) to 51 s (bands at 169 k-points) on 16 vCPUs, summing to 2.2 min.", "Together these used 3.2 vCPU-hours."]}}